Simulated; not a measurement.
{"formula": "VMo2Te4Se2", "space_group": "P3m1", "property": "band gap", "method": {"name": "HSE06, without phonons or spin–orbit coupling", "program": "dft", "known_error": "In our tests HSE06 left no gap in two magnets that are measured to have one of about 1 eV or more."}, "notes": ["The calculation keeps the crystal's symmetry, so it could miss a gap that needs orbitals or charges to order, or atoms to pair.", "The remaining notes are on the crystal's structure and ground state.", "r²SCAN+rVV10 can give a metal moments that are too large, or that the real one lacks, and can choose the wrong order."], "caution": "The crystal's structure or ground state is in some doubt; see the notes after the results.", "structure": {"cell": {"a": 3.48, "c": 21.181}, "sites": [["V", "1a", 0, 0, 0], ["Mo", "1a", 0, 0, 0.347], ["Mo", "1b", "1/3", "2/3", 0.6845], ["Te", "1a", 0, 0, 0.5986], ["Te", "1a", 0, 0, 0.7704], ["Te", "1b", "1/3", "2/3", 0.2611], ["Te", "1b", "1/3", "2/3", 0.4329], ["Se", "1b", "1/3", "2/3", 0.073], ["Se", "1b", "1/3", "2/3", 0.9269]], "relaxed_in": "r²SCAN+rVV10", "starting_structure": "a calculated one from the Alexandria database"}, "values": {"band_gap_eV": 0.0}, "ground_state": {"method": "r²SCAN+rVV10", "program": "dft", "energy_above_hull_meV_per_atom": 74, "band_gap_eV": 0.0, "band_gap_with_spin_orbit_eV": 0.0, "magnetic_order": "ferromagnetic", "kind_of_order_is_decided_in_this_method": false}, "notes_on_the_results": {"notes": ["The valence and conduction bands overlap, by at least 0.06 eV.", "It isn't counted as a half-metal in HSE06: the minority spin has a gap of 1.09 eV, but the Fermi level lies at or beyond its lower edge.", "The remaining notes are on the crystal's structure and ground state.", "The magnetic order is undecided, since the lowest states are too close to rank with confidence.", "The ground state's bands, in r²SCAN+rVV10, touch or overlap only slightly, and that functional can close a real gap."]}, "run_times": {"this_property": ["HSE06 single point with band energies (9 atoms, 144 k-points, bands at 7 k-points, spin-polarised): 3.0 min on 16 vCPUs (AMD EPYC).", "HSE06 single point with band energies (9 atoms, 144 k-points, bands at 7 k-points, spin-polarised): 2.5 min on 32 vCPUs (AMD EPYC).", "PBEsol+U single point (9 atoms, 25 k-points, spin-polarised): 20 s on 4 vCPUs (AMD EPYC).", "PBEsol+U search for the lowest filling of the orbitals (9 atoms, 25 k-points, spin-polarised, light settings): 2.3 min on 4 vCPUs (AMD EPYC).", "PBEsol+U single point (9 atoms, 25 k-points, spin-polarised): 12 s on 4 vCPUs (AMD EPYC).", "Together these used 2.3 vCPU-hours."]}}